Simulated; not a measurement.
{"formula": "HfTiGe2O8", "space_group": "I-4m2", "property": "orbital make-up of the electronic states", "method": {"name": "r²SCAN, with Löwdin's projections of the states", "program": "our DFT code", "known_error": "In our tests on 61 crystals, our DFT code and VASP agreed within 0.05 eV on a centre and 1 point on a share nine times in ten, but another choice of orbitals often changes a share by 10 to 60% of itself, and typically moves a centre by 0.1 eV, or by 0.3 for an early metal's d and 0.7 for a metal's p."}, "notes": ["Our DFT code projects the states on free atoms' orbitals, made orthogonal by Löwdin's method, and our own script averages over energy, so counts and shares are approximate.", "A shell's centre is the mean energy of the middle 80% of its filled states, over all its element's atoms, and its marks are the means around their 10% and 90% points. Its count includes its share of the bonds, so a formally empty shell has one too.", "What a shell has below the lowest energy that is counted, as in the 2s bands of N, O and F, is left out, so its count can be short.", "Energies are from the valence-band top, and states are counted down to −12 eV, or −17 for Ge 4s. A shell may have gaps between its marks, so its centre is a mean and needn't be a level. Weight in a distant band can pull a mark far out, and the centre too.", "The shares of the highest filled and the lowest empty state are means over any states that are degenerate with them. Those within 0.3 eV can differ, since a flatter band nearby can outweigh that state.", "The rest of the states lies in shells that aren't named, such as most elements' outer s, or in no orbital, as between the atoms. Most metals' empty p shells aren't projected on, so their neighbours' counts and shares take in part of that weight.", "These states are calculated without spin–orbit coupling, which would split Hf 5d.", "The remaining notes are on the crystal's structure and ground state.", "In a wide-gap oxide of Ti, V, Nb, Ta, Mo or W, the gap in r²SCAN is typically 0 to 15% below the measured edge of absorption, by our tests."], "values": {"filled_shells": {"Hf 5d": {"electrons_per_atom": 1.6, "centre_eV": -3.13, "lower_mark_eV": -5.6, "upper_mark_eV": -1.2}, "Ti 3d": {"electrons_per_atom": 1.9, "centre_eV": -2.89, "lower_mark_eV": -5.3, "upper_mark_eV": -1.1}, "Ge 4s": {"electrons_per_atom": 0.5, "centre_eV": -6.79, "lower_mark_eV": -7.6, "upper_mark_eV": -4.0}, "Ge 4p": {"electrons_per_atom": 0.9, "centre_eV": -3.85, "lower_mark_eV": -5.2, "upper_mark_eV": -1.7}, "O 2p": {"electrons_per_atom": 5.0, "centre_eV": -2.27, "lower_mark_eV": -5.4, "upper_mark_eV": -0.5}}, "shares_within_0.3_eV_of_the_valence_band_top_percent": {"O 2p": 97, "Ti 3d": 1, "the rest": 1}, "shares_within_0.3_eV_of_the_conduction_band_bottom_percent": {"Ti 3d": 81, "O 2p": 14, "Ge 4p": 2, "Hf 5d": 1, "the rest": 2}, "shares_of_the_highest_filled_state_percent": {"O 2p": 99, "the rest": 1}, "shares_of_the_lowest_empty_state_percent": {"Ti 3d": 82, "O 2p": 11, "Ge 4p": 4, "the rest": 3}}, "structure": {"cell": {"a": 6.525, "c": 6.232}, "sites": [["Hf", "2a", 0, 0, 0], ["Ti", "2c", 0, 0.5, 0.25], ["Ge", "2b", 0, 0, 0.5], ["Ge", "2d", 0, 0.5, 0.75], ["O", "8i", 0.1947, 0, 0.693], ["O", "8i", 0.3138, 0, 0.0522]], "relaxed_in": "r²SCAN", "starting_structure": "a calculated one from the Alexandria database"}, "ground_state": {"method": "r²SCAN", "program": "our DFT code", "energy_above_hull_meV_per_atom": 110, "magnetic_order": "none"}, "run_times": {"this_property": ["Our DFT code, r²SCAN single point with density of states (12 atoms, 6×6×6 k-mesh, 12×12×12 k-mesh for the density of states): 18 s on 16 vCPUs (AMD EPYC)."]}}